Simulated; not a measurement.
{"formula": "LaMgAl", "space_group": "P6_3/mmc", "property": "orbital make-up of the electronic states", "method": {"name": "r²SCAN, with Löwdin's projections of the states", "program": "our DFT code", "known_error": "In our tests on 61 crystals, our DFT code and VASP agreed within 0.05 eV on a centre and 1 point on a share nine times in ten, but another choice of orbitals often changes a share by 10 to 60% of itself, and typically moves a centre by 0.1 eV, or by 0.3 for an early metal's d and 0.7 for a metal's p."}, "notes": ["Our DFT code projects the states on free atoms' orbitals, made orthogonal by Löwdin's method, and our own script averages over energy, so counts and shares are approximate.", "A shell's centre is the mean energy of the middle 80% of its filled states, over all its element's atoms, and its marks are the means around their 10% and 90% points. Its count includes its share of the bonds, so a formally empty shell has one too.", "Energies are from the Fermi level, and states are counted down to −12 eV, or −17 for La 5d and Al 3p. A shell may have gaps between its marks, so its centre is a mean and needn't be a level. Weight in a distant band can pull a mark far out, and the centre too.", "Densities of states are of both spins, and are converged to about 5%, except beside narrow peaks and in dips. Those at the Fermi level are averaged over about 0.1 eV, so beside a steep edge they take in its tail.", "The rest of the states lies in shells that aren't named, such as most elements' outer s, or in no orbital, as between the atoms. Most metals' empty p shells aren't projected on, so their neighbours' counts and shares take in part of that weight.", "The d shell of La is wide enough to take in part of the neighbours' states, so its weight in the filled states and at the Fermi level can be too high.", "The f shell of La is empty in the free atom, so its count is mixed in from other states, and its weight in the filled states and at the Fermi level depends much on the projection."], "values": {"filled_shells": {"La 5d": {"electrons_per_atom": 2.8, "centre_eV": -1.53, "lower_mark_eV": -4.1, "upper_mark_eV": -0.3}, "La 4f": {"electrons_per_atom": 0.1, "centre_eV": -0.84, "lower_mark_eV": -2.8, "upper_mark_eV": -0.2}, "Al 3p": {"electrons_per_atom": 2.5, "centre_eV": -1.37, "lower_mark_eV": -6.5, "upper_mark_eV": -0.3}}, "states_at_the_fermi_level_per_eV_per_atom": 0.27, "mean_states_per_eV_per_atom_in_ranges_from_the_fermi_level": {"−1.5 to 0 eV": 0.84, "−0.3 to 0 eV": 0.57, "0 to 0.3 eV": 0.24, "0 to 1.5 eV": 0.53}, "shares_at_the_fermi_level_percent": {"La 5d": 52, "Al 3p": 32, "La 4f": 5, "the rest": 11}, "states_at_the_fermi_level_per_eV_per_atom_of_its_element": {"La 5d": 0.42, "La 4f": 0.043, "Al 3p": 0.26}}, "structure": {"cell": {"a": 5.279, "c": 6.548}, "sites": [["La", "2c", "1/3", "2/3", 0.25], ["Mg", "2a", 0, 0, 0], ["Al", "2d", "1/3", "2/3", 0.75]], "relaxed_in": "r²SCAN", "starting_structure": "a calculated one from the Alexandria database"}, "ground_state": {"method": "r²SCAN", "program": "our DFT code", "energy_above_hull_meV_per_atom": 66, "magnetic_order": "none"}, "notes_on_the_results": {"notes": ["Within 1.5 eV of the Fermi level the density of states, per eV and atom and averaged over about 0.1 eV, is highest (1.23) at +1.15 eV. Within 1.5 eV of the Fermi level it is lowest (0.23) at +0.35 eV.", "The remaining notes are on the crystal's structure and ground state.", "Another structure of this formula, one built by analogy with a form of YMgAl, in space group P-62m, lies 57 meV per atom below the crystal."]}, "run_times": {"this_property": ["Our DFT code, r²SCAN single point with density of states (6 atoms, 384 k-points, 1,960-point k-mesh for the density of states): 32 s on 4 vCPUs (Intel Xeon)."]}}